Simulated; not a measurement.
{"formula": "SrSn(PO4)2", "space_group": "C2/m", "property": "electronic permittivity and Born charges", "method": {"name": "HSE06 perturbation theory, with the ions held, on the structure from r²SCAN", "program": "dft", "known_error": "In our tests of HSE06 on 19 crystals without moments, the electronic permittivity was typically 2% from the measured one, and at worst 35% too low."}, "notes": ["The indices and the reflectance, at normal incidence, hold well below the gap and above the vibrations, and the polarisability is by Clausius and Mossotti's relation. A single permittivity is a mean over directions, and the single index and the reflectance follow from the mean electronic permittivity. The principal indices are listed lowest first, and the birefringence is their spread.", "Tensors have x along a and y in the plane of a and b, and a Born tensor is that of the atom at its site's listed position, with a row for each direction of the field. An element's sites are numbered in the structure's order.", "The structure's stability wasn't tested in HSE06.", "The values leave out spin–orbit coupling.", "The remaining notes are on the crystal's structure and ground state.", "The gap in r²SCAN is typically 20 to 30% too narrow, by our tests."], "structure": {"cell": {"a": 8.074, "b": 5.26, "c": 7.539, "beta": 93.51}, "sites": [["Sr", "2a", 0, 0, 0], ["Sn", "2c", 0, 0, 0.5], ["P", "4i", 0.3685, 0, 0.7183], ["O", "4i", 0.2453, 0, 0.5559], ["O", "4i", 0.2996, 0, 0.8993], ["O", "8j", 0.0204, 0.2591, 0.2977]], "relaxed_in": "r²SCAN", "starting_structure": "a calculated one from the Open Quantum Materials Database"}, "values": {"electronic_permittivity": 2.7, "refractive_index": 1.64, "principal_refractive_indices": [1.629, 1.647, 1.653], "birefringence": 0.025, "reflectance_below_the_gap": 0.059, "electronic_polarisability_Å3_per_formula_unit": 13.8, "electronic_permittivity_tensor": [[2.67, 0, -0.04], [0, 2.71, 0], [-0.04, 0, 2.71]], "born_charges_e": [{"site": "Sr", "mean": 2.6, "tensor": [[2.43, 0, 0.02], [0, 2.38, 0], [-0.27, 0, 2.98]]}, {"site": "Sn", "mean": 4.25, "tensor": [[4.42, 0, -0.51], [0, 4.46, 0], [0.43, 0, 3.87]]}, {"site": "P", "mean": 3.58, "tensor": [[3.49, 0, 0.5], [0, 3.91, 0], [-0.37, 0, 3.33]]}, {"site": "O1", "mean": -1.7, "tensor": [[-2.31, 0, -0.96], [0, -1.14, 0], [-0.63, 0, -1.65]]}, {"site": "O2", "mean": -1.63, "tensor": [[-1.64, 0, 0.35], [0, -1.28, 0], [0.54, 0, -1.99]]}, {"site": "O3", "mean": -1.83, "tensor": [[-1.48, -0.77, 0.17], [-0.77, -2.46, 0.32], [0.19, 0.31, -1.56]]}]}, "ground_state": {"method": "r²SCAN", "program": "dft", "energy_above_hull_meV_per_atom": 0, "magnetic_order": "none"}, "run_times": {"this_property": ["HSE06 single point (12 atoms, 18 k-points): 5 s on 16 vCPUs (AMD EPYC).", "HSE06 DFPT permittivity and Born charges with their ground state (12 atoms, 18 k-points, further k-points of its own for the field's response): 62 s on 16 vCPUs (Intel Xeon).", "Together these used 18 vCPU-minutes."]}}